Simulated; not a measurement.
{"formula": "Sc3MgFe", "space_group": "Pmma", "property": "plasma frequency and Fermi velocity", "method": {"name": "r²SCAN", "program": "The DFT code and BoltzTraP2 26.3.1", "known_error": "In our tests on 28 metals, its plasma frequencies missed the measured ones by 13% in the median and were mostly too high, most of all in the magnets Fe and FeSn, at 1.7 and 2.6 times the measured."}, "notes": ["BoltzTraP2 interpolated the bands from 1952 irreducible k-points. The sums over the Fermi surface are at 300 K, without spin–orbit coupling. The plasma frequency is Drude's, unscreened. All electrons are taken to have one mean free path λ, which isn't calculated. Correlations that make electrons heavier are left out.", "These are the figures of the magnetic order that is given, and can change much with that order.", "The remaining notes are on the crystal's structure and ground state.", "r²SCAN puts the magnetic metals Cr, Fe and Co too low in energy beside many of their compounds, so one that has been made can seem unstable, most of all where that element is among its competing phases.", "r²SCAN can give a metal moments that are too large, or that the real one lacks, and can choose the wrong order."], "values": {"plasma_frequency_eV": 2.18, "rms_fermi_velocity_1e5_m_per_s": 2.28, "resistivity_times_mean_free_path_1e-16_ohm_m2": 27.3, "lowest_plasma_frequency_eV": 1.91, "highest_plasma_frequency_eV": 2.53, "resistivity_times_mean_free_path_along_best_axis_1e-16_ohm_m2": 25.0, "resistivity_times_mean_free_path_along_worst_axis_1e-16_ohm_m2": 30.4}, "structure": {"cell": {"a": 8.961, "b": 3.136, "c": 7.582}, "sites": [["Sc", "2e", 0.25, 0, 0.0569], ["Sc", "4i", 0.045, 0, 0.714], ["Mg", "2f", 0.25, 0.5, 0.4209], ["Fe", "2b", 0, 0.5, 0]], "relaxed_in": "r²SCAN", "starting_structure": "a calculated one from the Alexandria database"}, "ground_state": {"method": "r²SCAN", "program": "dft", "energy_above_hull_meV_per_atom": 114, "magnetic_order": "antiferromagnetic"}, "notes_on_the_results": {"notes": ["The plasma frequency is 2.53 eV along b, 2.06 along c and 1.91 along a, with a root mean square of 2.18. On their own k-mesh, these sums have 0.75 states per eV and atom at the Fermi level.", "The resistivity times λ is 25.0 × 10⁻¹⁶ Ω m² along b, 26.9 along c and 30.4 along a, with a harmonic mean of 27.3."]}, "run_times": {"this_property": ["r²SCAN single point with band energies, 9 runs (10 atoms, 440 k-points, spin-polarised): from 32 s (bands at 320 k-points) to 81 s (bands at 704 k-points) on 16 vCPUs (AMD EPYC), summing to 6.6 min.", "BoltzTraP2, band interpolation and Boltzmann transport, 4 runs (10 atoms, 14 bands): from 4 s (105 irreducible k-points) to 22 s (1,952 irreducible k-points) on 4 vCPUs (AMD EPYC), summing to 36 s.", "Together these used 1.8 vCPU-hours."]}}